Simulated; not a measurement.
{"formula": "Pd2Pt9In", "space_group": "P4/mmm", "property": "orbital make-up of the electronic states", "method": {"name": "r²SCAN, with Löwdin's projections of the states", "program": "our DFT code", "known_error": "In our tests on 61 crystals, our DFT code and VASP agreed within 0.05 eV on a centre and 1 point on a share nine times in ten, but another choice of orbitals often changes a share by 10 to 60% of itself, and typically moves a centre by 0.1 eV, or by 0.3 for an early metal's d and 0.7 for a metal's p."}, "notes": ["Our DFT code projects the states on free atoms' orbitals, made orthogonal by Löwdin's method, and our own script averages over energy, so counts and shares are approximate.", "A shell's centre is the mean energy of the middle 80% of its filled states, over all its element's atoms, and its marks are the means around their 10% and 90% points. Its count includes its share of the bonds, so a formally empty shell has one too.", "Energies are from the Fermi level, and states are counted down to −12 eV, or −17 for In 5s and In 5p. A shell may have gaps between its marks, so its centre is a mean and needn't be a level. Weight in a distant band can pull a mark far out, and the centre too.", "Densities of states are of both spins, and are converged to about 5%, except beside narrow peaks and in dips. Those at the Fermi level are averaged over about 0.1 eV, so beside a steep edge they take in its tail.", "The rest of the states lies in shells that aren't named, such as most elements' outer s, or in no orbital, as between the atoms. Most metals' empty p shells aren't projected on, so their neighbours' counts and shares take in part of that weight.", "These states are calculated without spin–orbit coupling, which would split In 5p and Pt 5d."], "values": {"filled_shells": {"Pd 4d": {"electrons_per_atom": 9.3, "centre_eV": -2.75, "lower_mark_eV": -5.5, "upper_mark_eV": -0.5}, "Pt 5d": {"electrons_per_atom": 8.9, "centre_eV": -3.25, "lower_mark_eV": -5.7, "upper_mark_eV": -0.7}, "In 5s": {"electrons_per_atom": 1.1, "centre_eV": -7.1, "lower_mark_eV": -9.5, "upper_mark_eV": -1.8}, "In 5p": {"electrons_per_atom": 2.1, "centre_eV": -4.86, "lower_mark_eV": -7.8, "upper_mark_eV": -1.7}}, "states_at_the_fermi_level_per_eV_per_atom": 1.36, "mean_states_per_eV_per_atom_in_ranges_from_the_fermi_level": {"−1.5 to 0 eV": 1.28, "−0.3 to 0 eV": 1.5, "0 to 0.3 eV": 0.93, "0 to 1.5 eV": 0.48}, "shares_at_the_fermi_level_percent": {"Pt 5d": 75, "Pd 4d": 20, "In 5p": 1, "In 5s": 1, "the rest": 4}, "states_at_the_fermi_level_per_eV_per_atom_of_its_element": {"Pd 4d": 1.62, "Pt 5d": 1.35, "In 5s": 0.082, "In 5p": 0.1}}, "structure": {"cell": {"a": 3.954, "c": 11.891}, "sites": [["Pd", "2g", 0, 0, 0.3369], ["Pt", "1c", 0.5, 0.5, 0], ["Pt", "2e", 0, 0.5, 0.5], ["Pt", "2h", 0.5, 0.5, 0.3346], ["Pt", "4i", 0, 0.5, 0.1705], ["In", "1a", 0, 0, 0]], "relaxed_in": "r²SCAN", "starting_structure": "a calculated one from the Alexandria database"}, "ground_state": {"method": "r²SCAN", "program": "our DFT code", "energy_above_hull_meV_per_atom": 8, "magnetic_order": "none"}, "notes_on_the_results": {"notes": ["Within 1.5 eV of the Fermi level the density of states, per eV and atom and averaged over about 0.1 eV, is highest (1.53) at −0.15 eV. Within 1.5 eV of the Fermi level it is lowest (0.19) at the upper end of that range."]}, "run_times": {"this_property": ["Our DFT code, r²SCAN single point with density of states (12 atoms, 243 k-points, 1,734-point k-mesh for the density of states): 23 s on 16 vCPUs (AMD EPYC)."]}}